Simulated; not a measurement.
{"formula": "SmPd2Al3", "space_group": "P6/mmm", "property": "relaxed structure and ground state", "method": {"name": "vdW-DF2", "program": "VASP 6.6.1", "in_general": "The crystal is relaxed with density functional theory in VASP, a plane-wave PAW code, using vdW-DF2, a nonlocal van der Waals functional, with spin. DFT starts from a learned potential's guess (PET-MAD or PET-OMat) where that lies near the starting structure, and from the starting structure too where the guess goes far. A few collinear magnetic orders are tried wherever a moment survives, and the relaxation keeps the starting symmetry unless such an order lowers it. All this is at 0 K, for perfectly ordered crystals, without zero-point energy, spin–orbit coupling or a Hubbard U. VASP gives the energies, forces and stresses, and our own optimiser moves the atoms and the cell, with the stress corrected for the finite cutoff.", "caveats": ["Holding 4f in the core can leave false steps in formation energy against La and Lu, which keep it in the valence. We haven't measured them in vdW-DF2. A frozen 4f shell overstates the lanthanides' contraction. In our r²SCAN tests against measured cells, insulators' volumes were typically 2% too large with Pr or Nd and 1 to 2% too small with Dy to Tm, against 0.5% too large with Y, La or Lu.", "Our PAW files hold the 4f electrons of Sm in the core, as those of a trivalent ion, so its 4f moments and levels are left out unless a method treats that shell by name."]}, "notes": ["Sm is calculated as trivalent, with its 4f electrons held in the core, so their moment and levels are left out.", "Holding 4f in the core can leave false steps in formation energy against La and Lu, which keep it in the valence. We haven't measured them in vdW-DF2. A frozen 4f shell overstates the lanthanides' contraction. In our r²SCAN tests against measured cells, insulators' volumes were typically 2% too large with Pr or Nd and 1 to 2% too small with Dy to Tm, against 0.5% too large with Y, La or Lu."], "structure": {"cell": {"a": 5.535, "c": 4.325}, "sites": [["Sm", "1a", 0, 0, 0], ["Pd", "2c", "1/3", "2/3", 0], ["Al", "3g", 0.5, 0, 0.5]], "relaxed_in": "vdW-DF2", "starting_structure": "a measured one from the Crystallography Open Database", "before_relaxation": {"space_group": "P6/mmm", "cell": {"a": 5.413, "c": 4.2}, "sites": [["Sm", "1a", 0, 0, 0], ["Pd", "2c", "1/3", "2/3", 0], ["Al", "3g", 0.5, 0, 0.5]]}}, "values": {"volume_Å3_per_atom": 19.12, "density_g_per_cm3": 6.43, "formation_energy_eV_per_atom": -0.813, "band_gap_eV": 0.0, "magnetic_order_without_4f_moments": "none"}, "measured": ["Measured at an unlisted temperature: a = 5.413 Å and c = 4.200 Å (Physik (Berlin) 186, 661, 1993; COD 1522065). The relaxed volume is 7.7% larger."], "notes_on_the_results": {"notes": ["Relaxed SmPd₂Al₃: space group P6/mmm, 6 atoms in the primitive cell, 19.12 Å³ per atom, 6.43 g/cm³", "Neighbours: Sm has 6 Pd at 3.20 Å and 12 Al at 3.51 Å. Pd has 6 Al at 2.69 Å, 3 Sm at 3.20 Å and 3 Pd at 3.20 Å. Al has 4 Pd at 2.69 Å, 4 Al at 2.77 Å and 4 Sm at 3.51 Å [icosahedron].", "Formation energy: −0.813 eV per atom, from rhombohedral Sm (space group R-3m), fcc Pd (space group Fm-3m, ferromagnetic in vdW-DF2, unlike the real metal) and fcc Al (space group Fm-3m).", "Magnetism: no moments. No lower state came from starting with parallel spins. Sm's 4f moment is left out, since its 4f electrons are held in the core.", "Band gap (vdW-DF2): none, so it is a metal. The density of states at the Fermi level, averaged over about 0.1 eV, is 0.48 per eV per atom."]}, "run_times": {"this_calculation": ["The learned potential PET-OMat, first guess at the structure, which DFT may not use (6 atoms): 8 s on 4 vCPUs (AMD EPYC).", "VASP, vdW-DF2 single point, 4 runs (6 atoms): from 24 s (80 k-points, spin-polarised, light settings) to 53 s (288 k-points, spin-polarised, light settings) on 16 vCPUs, summing to 2.4 min.", "The learned potential PET-OMat, finite-difference Hessian to precondition DFT's relaxation, 2 runs (6 atoms): 10 s each on 4 vCPUs (AMD EPYC).", "VASP, vdW-DF2 relaxation, 2 runs (6 atoms, 3 steps): 57 s (189 k-points) and 83 s (441 k-points) on 16 vCPUs.", "VASP, vdW-DF2 single point with band energies (6 atoms, 441 k-points, bands at 106 k-points): 51 s on 16 vCPUs (Intel Xeon).", "Together these used 90 vCPU-minutes."]}}